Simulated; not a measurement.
{"formula": "RbUO2(AsO4)", "space_group": "C2/c", "property": "electric field gradients and quadrupole couplings", "method": {"name": "r²SCAN", "program": "dft", "known_error": "In our tests on 74 crystals, 83 quadrupole couplings of various elements lay typically 10% from the measured ones, and within 25% four times in five, though small ones can be far off."}, "notes": ["The gradients are for atoms at rest. Vzz is the tensor's principal value of largest size. A coupling is the size of eQVzz/h, for the isotope's tabulated quadrupole moment Q (Stone, IAEA, INDC(NDS)-0833, 2021). A site's number counts its element's sites in the structure's order. The gradients are calculated with harder PAW data than usual, which can change the gradients at elements other than U by about a tenth.", "Spin–orbit coupling is left out, which can move the gradients at and beside U. In our tests it moved some heavy elements' by next to nothing, and Bi's in Bi₂Se₃ by over half.", "The remaining notes are on the crystal's structure and ground state.", "Where empty 5f levels set the gap, that in r²SCAN can be far narrower than a hybrid functional's, and we haven't tested it against measurement.", "With spin–orbit coupling a gap in r²SCAN is usually too narrow, so it needn't be nearer the real one than the gap without."], "caution": "Some of these results are doubtful; see the notes after them.", "structure": {"cell": {"a": 7.228, "b": 9.391, "c": 10.122, "beta": 98.66}, "sites": [["Rb", "4e", 0, 0.0504, 0.25], ["U", "4c", 0.25, 0.25, 0], ["As", "4e", 0, 0.4707, 0.25], ["O", "8f", 0.0308, 0.1576, 0.9636], ["O", "8f", 0.1386, 0.3682, 0.1695], ["O", "8f", 0.1441, 0.4274, 0.857]], "relaxed_in": "r²SCAN", "starting_structure": "a guess, made by putting other elements into another crystal's structure, and relaxing or resizing it with learned potentials"}, "values": {"sites": {"Rb": {"Vzz_1e21_V_per_m2": -4.08, "asymmetry": 0.28, "isotope": "87Rb", "quadrupole_coupling_size_MHz": 13.2, "highest_NQR_line_MHz": 6.67}, "U": {"Vzz_1e21_V_per_m2": 86.1, "asymmetry": 0.2, "Vzz_axis": "towards a neighbouring O"}, "As": {"Vzz_1e21_V_per_m2": 0.88, "asymmetry": 0.45, "isotope": "75As", "quadrupole_coupling_size_MHz": 6.6, "highest_NQR_line_MHz": 3.41}, "O1": {"Vzz_1e21_V_per_m2": 0.75, "asymmetry": 0.84, "isotope": "17O", "quadrupole_coupling_size_MHz": 0.465, "highest_NQR_line_MHz": 0.126}, "O2": {"Vzz_1e21_V_per_m2": 13.1, "asymmetry": 0.17, "isotope": "17O", "quadrupole_coupling_size_MHz": 8.08, "highest_NQR_line_MHz": 2.41}, "O3": {"Vzz_1e21_V_per_m2": 13.0, "asymmetry": 0.21, "isotope": "17O", "quadrupole_coupling_size_MHz": 8.05, "highest_NQR_line_MHz": 2.39}}}, "ground_state": {"method": "r²SCAN", "program": "dft", "energy_above_hull_meV_per_atom": 0, "magnetic_order": "none"}, "notes_on_the_results": {"notes": ["Where the asymmetry is near 1, Vzz's sign and axis say little."]}, "run_times": {"this_property": ["r²SCAN single point with electric field gradients (18 atoms, 120 k-points, 800 eV cutoff): 14 s on 16 vCPUs (AMD EPYC)."]}}